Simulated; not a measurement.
{"formula": "Ti2Fe2RhIrGa2", "space_group": "P-4m2", "property": "a calculation that gave no result", "of": {"calculation": "a calculation of field gradients", "settings": {"element": "Ir", "spin_orbit": false}}, "method": {"name": "a calculation of field gradients, for the crystal as relaxed in r²SCAN", "program": "dft"}, "notes": ["The remaining notes are on the crystal's structure and ground state.", "r²SCAN puts the magnetic metals Cr, Fe and Co too low in energy beside many of their compounds, so one that has been made can seem unstable, most of all where that element is among its competing phases."], "caution": "The crystal's structure or ground state is in some doubt; see the notes after the results.", "structure": {"cell": {"a": 4.205, "c": 5.947}, "sites": [["Ti", "2g", 0, 0.5, 0.2492], ["Fe", "1a", 0, 0, 0], ["Fe", "1c", 0.5, 0.5, 0.5], ["Rh", "1b", 0.5, 0.5, 0], ["Ir", "1d", 0, 0, 0.5], ["Ga", "2g", 0, 0.5, 0.7525]], "relaxed_in": "r²SCAN", "starting_structure": "a calculated one from the Open Quantum Materials Database"}, "ground_state": {"method": "r²SCAN", "program": "dft", "energy_above_hull_meV_per_atom": 50, "magnetic_order": "antiferromagnetic"}, "notes_on_the_results": {"notes": ["The electrons settled in another state when they were calculated again.", "The remaining notes are on the crystal's structure and ground state.", "Only some starts reach its moments, and DFT often gives such a metal moments that the real one lacks, so this one's may not be real."]}, "run_times": {"this_calculation": ["r²SCAN single point with electric field gradients, 4 runs (16 atoms, spin-polarised, 800 eV cutoff): from 3.1 min (432 k-points) to 12 min (960 k-points) on 16 vCPUs (AMD EPYC), summing to 23 min."]}}